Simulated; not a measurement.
{"formula": "TiCo2Ni6", "space_group": "C2/m", "property": "magnetic ground state among collinear orders", "method": {"name": "r²SCAN", "program": "dft", "known_error": "On metals of V to Ni other than oxides and halides in our tests, it told rightly whether a magnet has a net moment or is an antiferromagnet in 82 of 96, made strong magnets' net moments 14% too large on average, and gave moments to 13 of 22 that have no magnetic order. Its competing phases and elements may have used any of our builds. Put on one zero, their energies agreed within 0.13 meV per atom in nine of ten, but about one magnetic run in fifty ended in another state."}, "notes": ["The moments are spins alone, and a site's is that within a sphere whose radius is about 0.4 of its atom's shortest bond.", "A label such as Ni1 counts that element's sites, in the structure's order.", "Moments that are too large can reverse the polarisation's sign, as they do in iron.", "r²SCAN puts the magnetic metals Cr, Fe and Co too low in energy beside many of their compounds, so one that has been made can seem unstable, most of all where that element is among its competing phases.", "In our tests r²SCAN made most magnetic metals' net moments too large, a few by over half. A weak moment can be several times too large, and even a large one may not be real."], "caution": "Some of these results are doubtful; see the notes after them.", "values": {"magnetic_order": "ferromagnetic", "kind_of_order_is_decided_in_this_method": true, "net_moment_μB_per_formula_unit": 6.36, "magnetisation_T": 0.74, "site_moments_μB": {"Ti": -0.37, "Co": 1.83, "Ni1": 0.67, "Ni2": 0.46, "Ni3": 0.75}, "spin_polarisation_at_fermi_level_percent": -45, "list_of_orders": [{"order": "parallel spins", "energy_meV_per_magnetic_atom": 0}, {"order": "spins opposed in none of the Co–Ni3 pairs at 2.43 Å, none of the Ni3–Ni3 pairs at 2.48 Å and all of the Co–Co pairs at 3.74 Å", "energy_meV_per_magnetic_atom": 16.2}, {"order": "spins opposed in 1/3 of the Co–Ni3 pairs at 2.43 Å, all of the Ni3–Ni3 pairs at 2.48 Å and none of the Co–Co pairs at 3.74 Å (0.4 μB on Ni)", "energy_meV_per_magnetic_atom": 41}]}, "structure": {"cell": {"a": 7.988, "b": 3.497, "c": 7.55, "beta": 109.14}, "sites": [["Ti", "2a", 0, 0, 0], ["Co", "4i", 0.3226, 0, 0.7654], ["Ni", "4i", 0.0018, 0, 0.3352], ["Ni", "4i", 0.3354, 0, 0.1154], ["Ni", "4i", 0.3355, 0, 0.4471]], "relaxed_in": "r²SCAN", "starting_structure": "a calculated one from the Alexandria database"}, "ground_state": {"method": "r²SCAN", "program": "dft", "energy_above_hull_meV_per_atom": 110}, "notes_on_the_results": {"notes": ["By their coarse meshes of k-points, the list's energies can be several meV off.", "The polarisation is averaged over about 0.1 eV, and is negative since it favours the minority spin.", "The opposed moments on Ti are too small to count in the order's name, and over 0.5 μB they would make it ferrimagnetic.", "This is the lowest state found from 36 collinear starts. The list's distances and energies, per magnetic atom, are from rougher runs with fewer k-points, on the structure relaxed from parallel spins. With the two compared states relaxed and with the full k-points, the best other state lies 14.7 meV per magnetic atom higher. The list leaves out further states, from +56 up. The atoms that count as magnetic here are all of the Co and 2/3 of the Ni."]}}